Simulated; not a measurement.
{"series": "Core levels after adsorption of the hydrides of group 15 on bare monoclinic HfO₂(-111)", "what_changes": "the element", "about": "These values are gathered from the members' own records, and the series may have further members that aren't given here. A pair of members is compared in the methods that have both. The methods disagree on it if two put it in opposite orders, each by more than any stated margin, and it's otherwise too close to tell if one is within that margin. Signs are counted likewise. A percentage is null where the mean size is within the margin. Agreement between methods doesn't show that they're right.", "quantities": [{"quantity": "shift of the named atom's line from the free molecule's, in eV", "methods_and_checks": ["Plane-wave PAW DFT in VASP 6.6.1, as the difference of total energies with and without a core hole, corrected on a surface for the hole's periodic images. Each functional takes the same structure, which r²SCAN+rVV10 in our DFT code relaxed, mostly from a learned potential's proposal. Each element's binding energies are tied to one measured line, so the functionals' agreement on their size shows little, and it's their changes between members that test them. The runs have a frozen core, and on our test molecules r²SCAN's 2p shifts of Al, Si, P and S were on average 6 to 7% larger than all-electron PySCF's, by up to 0.6 eV, and some metals' were off by as large a share or more. A small shift whose initial- and final-state parts nearly cancel can be off by a larger one. A member with unlike atoms of an element gives the sort that its note names. Unless the quantity names an element, that atom can be of another element from one member to the next, as the one that binds comes first. Outside metals each face has its own zero, its vacuum level, so a change of binding energy between faces includes that of their potentials, and spectra wouldn't show it as it stands. Members can differ in their site and coverage, and their own records have the known errors."], "members": [{"member": "NH3", "note": "1s of N in NH3, bonded to 3 H, and to Hf of the surface; counted from free NH3's N bonded to 3 H; its sort is unchecked against measurements", "r²SCAN": 0.17, "HSE06": 0.22, "PBEsol": 0.1}, {"member": "PH3", "note": "2p3/2 of P in PH3, bonded to 3 H, and to Hf of the surface; counted from free PH3's P bonded to 3 H; its sort is unchecked against measurements", "r²SCAN": -0.38, "HSE06": -0.32, "PBEsol": -0.46}, {"member": "AsH3", "note": "3d5/2 of As in AsH3, bonded to 3 H, and to Hf of the surface; counted from free AsH3's As bonded to 3 H; its sort is unchecked against measurements", "r²SCAN": -0.4, "HSE06": -0.34, "PBEsol": -0.46}], "agreement": {"margin": 0.1, "all methods": {"on_each_member's_sign": {"agree": 2, "disagree": 0, "too_close_to_tell": 1}, "on_each_pair's_order": {"agree": 2, "disagree": 0, "too_close_to_tell": 1}}, "HSE06 against r²SCAN": {"on_each_member's_sign": {"agree": 3, "disagree": 0}, "on_each_pair's_order": {"agree": 2, "disagree": 0, "too_close_to_tell": 1}, "mean_difference": 0.0567, "mean_absolute_difference_as_percent_of_the_mean_size": 17.9, "mean_absolute_difference_in_changes_between_members_as_percent_of_their_mean_size": 1.8}, "PBEsol against r²SCAN": {"on_each_member's_sign": {"agree": 2, "disagree": 0, "too_close_to_tell": 1}, "on_each_pair's_order": {"agree": 2, "disagree": 0, "too_close_to_tell": 1}, "mean_difference": -0.07, "mean_absolute_difference_as_percent_of_the_mean_size": 22.1, "mean_absolute_difference_in_changes_between_members_as_percent_of_their_mean_size": 3.5}}}, {"quantity": "shift from the substrate's own line, of a surface atom that the species has changed, in eV", "methods_and_checks": ["Plane-wave PAW DFT in VASP 6.6.1, as the difference of total energies with and without a core hole, corrected on a surface for the hole's periodic images. Each functional takes the same structure, which r²SCAN+rVV10 in our DFT code relaxed, mostly from a learned potential's proposal. Each element's binding energies are tied to one measured line, so the functionals' agreement on their size shows little, and it's their changes between members that test them. The runs have a frozen core, and on our test molecules r²SCAN's 2p shifts of Al, Si, P and S were on average 6 to 7% larger than all-electron PySCF's, by up to 0.6 eV, and some metals' were off by as large a share or more. A small shift whose initial- and final-state parts nearly cancel can be off by a larger one. A member with unlike atoms of an element gives the sort that its note names. Unless the quantity names an element, that atom can be of another element from one member to the next, as the one that binds comes first. Outside metals each face has its own zero, its vacuum level, so a change of binding energy between faces includes that of their potentials, and spectra wouldn't show it as it stands. Members can differ in their site and coverage, and their own records have the known errors."], "members": [{"member": "NH3", "note": "4f7/2 of surface Hf bonded to 6 O, and to N of the species; its sort is unchecked against measurements", "r²SCAN": 0.24, "HSE06": 0.26, "PBEsol": 0.23}, {"member": "PH3", "note": "4f7/2 of surface Hf bonded to 6 O, and to P of the species; its sort is unchecked against measurements", "r²SCAN": 0.2, "HSE06": 0.22, "PBEsol": 0.19}, {"member": "AsH3", "note": "4f7/2 of surface Hf bonded to 6 O, and to As of the species; its sort is unchecked against measurements", "r²SCAN": 0.2, "HSE06": 0.21, "PBEsol": 0.18}], "agreement": {"margin": 0.1, "all methods": {"on_each_member's_sign": {"agree": 3, "disagree": 0}, "on_each_pair's_order": {"agree": 0, "disagree": 0, "too_close_to_tell": 3}}, "HSE06 against r²SCAN": {"on_each_member's_sign": {"agree": 3, "disagree": 0}, "on_each_pair's_order": {"agree": 0, "disagree": 0, "too_close_to_tell": 3}, "mean_difference": 0.0167, "mean_absolute_difference_as_percent_of_the_mean_size": 7.8, "mean_absolute_difference_in_changes_between_members_as_percent_of_their_mean_size": null}, "PBEsol against r²SCAN": {"on_each_member's_sign": {"agree": 3, "disagree": 0}, "on_each_pair's_order": {"agree": 0, "disagree": 0, "too_close_to_tell": 3}, "mean_difference": -0.0133, "mean_absolute_difference_as_percent_of_the_mean_size": 6.2, "mean_absolute_difference_in_changes_between_members_as_percent_of_their_mean_size": null}}}]}